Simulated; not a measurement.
{"formula": "Zr(BH4)4", "space_group": "P-43m", "property": "band gap under pressure", "method": {"name": "r²SCAN+rVV10, from cells of slightly less and more volume with the shape and atoms relaxed, at 0 K", "program": "dft", "known_error": "In our tests of r²SCAN on nine mostly stiff crystals without moments, the gap's dE/d ln V was on average 1.0 eV from the measured one and its dE/dP 7 meV per GPa, though a soft crystal's error per GPa can be many times that."}, "notes": ["Its molecules, chains or layers are only weakly bound to one another, so the modulus, and any slope per GPa, is rough.", "The remaining notes are on the crystal's structure and ground state.", "In a crystal of molecules, the gap in r²SCAN+rVV10 was typically 35 to 45% narrower than by G₀W₀ in our tests."], "structure": {"cell": {"a": 5.767}, "sites": [["Zr", "1a", 0, 0, 0], ["B", "4e", 0.2307, 0.2307, 0.2307], ["H", "4e", 0.3495, 0.3495, 0.3495], ["H", "12i", 0.2617, 0.2617, 0.0192]], "relaxed_in": "r²SCAN+rVV10", "starting_structure": "a measured one from the Crystallography Open Database"}, "values": {"gap_slope_with_pressure_meV_per_GPa": -218, "gap_slope_with_log_volume_eV": 1.77, "least_direct_gap_slope_with_log_volume_eV": 2.14, "hydrostatic_bulk_modulus_GPa": 8.1}, "ground_state": {"method": "r²SCAN+rVV10", "program": "dft", "energy_above_hull_meV_per_atom": 0, "band_gap_eV": 5.39, "magnetic_order": "none"}, "notes_on_the_results": {"notes": ["With 2% less and more volume (steps of 0.02 in ln V), and the shape and atoms relaxed, the pressure changes by +0.18 and −0.15 GPa, which is a bulk modulus of 8.1 GPa.", "The r²SCAN+rVV10 gap changes by −36 meV when squeezed and by +35 meV when stretched, so dE/d ln V is 1.77 eV and dE/dP is −218.3 meV per GPa.", "The least direct gap changes by −43 meV when squeezed and by +43 meV when stretched, so its dE/d ln V is 2.14 eV and its dE/dP is −263.4 meV per GPa."]}, "run_times": {"this_property": ["r²SCAN+rVV10 relaxation in a fixed cell, 3 runs (21 atoms, 256 k-points): from 6 s (1 step) to 14 s (5 steps) on 16 vCPUs (Intel Xeon), summing to 29 s.", "r²SCAN+rVV10 single point with band energies, 3 runs (21 atoms, 54 k-points, bands at 26 k-points): 10 s each on 4 vCPUs (Intel Xeon), summing to 30 s.", "Together these used 9.7 vCPU-minutes."]}}